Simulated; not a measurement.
{"formula": "LaSc4Ag5", "space_group": "P4/mmm", "property": "optical response and colour of a metal", "method": {"name": "r²SCAN", "program": "dft", "known_error": "In our tests on 21 metals, its reflectance near 633 nm missed the measured one by 4 percentage points in the median, but by 19 to 28 in copper, TiN and AuAl₂, and in an earlier test by 38 in VN."}, "notes": ["The spectrum is that of independent particles, without local fields or spin–orbit coupling. The free electrons' damping isn't calculated, but taken as 0.1 eV. The transitions between bands are smeared by 0.1 eV, and their lifetimes, which would smooth peaks and dips, are left out.", "A reflectance is a flat surface's at normal incidence, and the colour is that of its mirror reflection in daylight. They and ε are means over polarisations. The film is free-standing and has that mean ε, and the sunlight is AM1.5G. The sphere is far smaller than the wavelength, and a value for a range is a mean over photon energy. The dip is the lowest clear local minimum from 390 to 750 nm, and its place is only rough.", "r²SCAN puts the filled d bands of Ag too high, so any transitions from them begin too low, in a true metal by some tenths of an eV. r²SCAN misplaces the f levels of La, so the transitions from or to them are unreliable.", "The lowest plasmon is taken as the first energy at which ε₁ rises through zero with an ε₂ under 2, or under 5 if that zero is sharp. The strongest peak of energy loss can lie far higher. Over 8 eV ε₁ often grazes zero, so the plasmon can be many eV wide, and another zero could have counted. Its energy hasn't been tested against measurement."], "structure": {"cell": {"a": 3.452, "c": 17.806}, "sites": [["La", "1a", 0, 0, 0], ["Sc", "2g", 0, 0, 0.2158], ["Sc", "2g", 0, 0, 0.4051], ["Ag", "1d", 0.5, 0.5, 0.5], ["Ag", "2h", 0.5, 0.5, 0.1276], ["Ag", "2h", 0.5, 0.5, 0.3094]], "relaxed_in": "r²SCAN", "starting_structure": "a calculated one from the Alexandria database"}, "values": {"unscreened_plasma_energy_of_free_electrons_eV": 4.44, "least_unscreened_plasma_energy_over_polarisations_eV": 2.93, "polarisation_of_plasmon_and_onset": "across c", "lowest_plasmon_eV": 11.1, "interband_onset_eV": null, "reflectance_percent": {"450 nm": 43, "550 nm": 40, "633 nm": 46, "650 nm": 50}, "permittivity_at_633_nm": {"ε1": -2.5, "ε2": 7.6}, "dip_in_reflectance": {"wavelength_nm": 540, "reflectance_percent": 40}, "interband_ε2": {"0.5 eV": 92, "0.75 eV": 37, "1 eV": 17, "1.25 eV": 10, "1.5 eV": 10, "2 eV": 7.4, "3 eV": 8.0, "5 eV": 5.6}, "plasmonic_quality_−ε1/ε2_at_633_nm": 0.33, "colour_CIELAB": {"L*": 70, "a*": 5, "b*": -2, "C*": 5}, "sunlight_absorbed_by_an_opaque_piece_percent": 39, "daylight_through_a_10_nm_film_percent": 44, "width_of_hyperbolic_range_eV": 0.0, "absorption_of_a_small_sphere_in_water_um2_per_um3": {"400 to 700 nm": 27, "700 to 1350 nm": 8.3}, "mean_interband_ε2_from_800_to_2500_nm": 26}, "ground_state": {"method": "r²SCAN", "program": "dft", "energy_above_hull_meV_per_atom": 10, "magnetic_order": "none"}, "notes_on_the_results": {"notes": ["The free electrons' plasma energy is 4.44 eV (5.0 across c and 2.9 along c). The plasmon is given for light polarised across c, where the crystal conducts best. That polarisation's ε₁ first rises through zero at 2.09 eV, but with an ε₂ of 8.8 that is too damped to count as a plasmon. The lowest zero that is sharp, or has little loss, is the plasmon at 11.10 eV.", "Up to 8 eV, the mean ε₂ of the transitions between bands has local peaks of 10 at 2.5 eV and 9.7 at 6.3 eV. For light polarised across c, the ε₂ of the transitions between bands is already over 1 at 0.3 eV, the lowest energy that is looked at, so no onset is given. A clear window, in which it stays under 1 just above the plasmon, is looked for only where the plasmon lies under 5 eV.", "At 633 nm, depending on the polarisation, it reflects 44% across c and 52% along c, a contrast of 8 points.", "Between 0.5 and 5 eV, a small sphere of it in water absorbs with its most prominent peak at 3.80 eV, where its cross-section for each volume is 59 μm² per μm³ and ε is −0.43 + 5.0i for the polarisation that absorbs most. The sphere's plasmon needs ε₁ near −3.5 and a small ε₂.", "From 2.10 eV to 2.29 eV, ε₁ is negative for one polarisation and positive for another, and that is the widest of several such stretches. But to count as hyperbolic it has to be larger in size than ε₂ in both, and no such range is 0.05 eV wide. Within that stretch it comes nearest at 2.25 eV, where ε is 0.51 + 9.9i across c and −0.44 + 6.8i along c."]}, "run_times": {"this_property": ["r²SCAN single point with independent-particle optics (10 atoms, 324 k-points, 162-point k-mesh for the optics, 172 bands, k·p interpolation between the k-points): 2.0 min on 4 vCPUs (AMD EPYC)."]}}